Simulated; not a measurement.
{"formula": "CaTcF6", "space_group": "P312", "property": "magnetic ground state among collinear orders", "method": {"name": "r²SCAN", "program": "dft", "known_error": "On insulators without a U in our tests, it told rightly whether a magnet has a net moment or is an antiferromagnet in 124 of 135, missed measured ordered moments by 0.4 μB on average, and gave an order to 9 of 22 that really have none. Its competing phases and elements may have used any of our builds. Put on one zero, their energies agreed within 0.13 meV per atom in nine of ten, but about one magnetic run in fifty ended in another state."}, "notes": ["The moments are spins alone, and a site's is that within a sphere whose radius is about 0.4 of its atom's shortest bond. That holds only a third to three quarters of a 4d or 5d ion's spin."], "caution": "Some of these results are doubtful; see the notes after them.", "structure": {"cell": {"a": 5.188, "c": 5.057}, "sites": [["Ca", "1a", 0, 0, 0], ["Tc", "1d", "1/3", "2/3", 0.5], ["F", "6l", 0.0349, 0.3623, 0.2727]], "relaxed_in": "r²SCAN", "starting_structure": "a calculated one from the Alexandria database"}, "values": {"magnetic_order": "antiferromagnetic", "kind_of_order_is_decided_in_this_method": true, "net_moment_μB_per_formula_unit": 0.0, "site_moments_μB": {"Tc": [1.74, -1.74], "F": [0.07, -0.07]}, "list_of_orders": [{"order": "the ground state's order (spins opposed in all of the Tc–Tc pairs at 5.06 Å and none at 5.19 Å)", "energy_meV_per_magnetic_atom": -0.6}, {"order": "spins opposed in all of the Tc–Tc pairs at 5.06 Å and 2/3 at 5.19 Å", "energy_meV_per_magnetic_atom": -0.6}, {"order": "spins opposed in half of the Tc–Tc pairs at 5.06 Å and 2/3 at 5.19 Å", "energy_meV_per_magnetic_atom": -0.3}, {"order": "parallel spins", "energy_meV_per_magnetic_atom": 0}]}, "ground_state": {"method": "r²SCAN", "program": "dft", "energy_above_hull_meV_per_atom": 6}, "notes_on_the_results": {"notes": ["By their coarse meshes of k-points, the list's energies can be several meV off.", "The lowest orders that were compared lie within 1 meV per magnetic atom of each other, so in this method the crystal would order only below about 10 K, if at all, unless other pairs of spins couple more strongly.", "The crystal lies 6 meV per atom above another structure of this formula, one built by analogy with a form of CaMnF₆, in space group R-3.", "Spins are opposed in all of the Tc–Tc pairs at 5.06 Å and in none at 5.19 Å. The spins form alternating (001) layers, 5.1 Å apart.", "This is the lowest state found from six collinear starts. The list's distances and energies, per Tc, are from rougher runs with fewer k-points, on the structure relaxed from parallel spins. With the full k-points, and relaxed only where that promised a gain, this state lies 0.6 meV per Tc below parallel spins. Relaxing this order promised next to no gain, so its structure is the one to which the parallel start relaxed. The list leaves out further states, from 0.0 up.", "Without a U, the gap in r²SCAN of a compound with moments on an open d shell can be several times too narrow."]}}